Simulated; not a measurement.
{"material": "amorphous Si₁₂Sb₁₀As₇Te₇₁", "family": "chalcogenide glasses", "design": {"Ge": 0, "As": 7, "Sb": 10, "Si": 12, "Ga": 0, "chalcogens": {"Te": 100}}, "nominal_atomic_percent": {"Si": 12, "Sb": 10, "As": 7, "Te": 71.0}, "method": "One small cell of this glass, which a learned potential quenched from the melt. r²SCAN-D3 in the DFT code relaxed the atoms without spin, in a cell whose volume the potential had set, and HSE06 was run on the result. A gap lies between a cell's highest filled and lowest empty levels at Γ. The gap without tail states leaves about four orbitals per hundred atoms out of each band. The formation energy is from the elements' crystals, with no correction. The quench is many orders of magnitude faster than any real melt's, and the glass has no hydrogen or pores, so a deposited film may be denser or lighter. This composition may crystallise or unmix when it is really melted. In tests r²SCAN-D3 lowered the potential's resting cells by 20 to 75 meV/atom, so the potential's structures are approximate. No glass with Sb and without Ge was compared with measurements. In such selenides this potential has given Sb four Se at 2.72 Å, where measured Ge–Ga–Sb–Se glasses have three at 2.58 Å, so this network may be its artefact.", "check_against_measurements": "None of these values has been checked against measurements.", "atoms_in_the_cell": {"As": 6, "Sb": 8, "Si": 10, "Te": 59}, "shows_crystalline_order": false, "formation_energy_ev_per_atom": 0.049, "r2scan_gap_ev": 0.132, "r2scan_gap_without_tail_states_ev": 1.061, "hse06_gap_ev": 0.234, "hse06_gap_without_tail_states_ev": 1.355, "relaxation": {"converged": true, "steps": 20, "energy_change_ev": -3.605, "largest_force_left_ev_per_angstrom": 0.028}, "structure_from_the_learned_potential": {"cubic_cell_side_angstrom": 14.296, "positions_angstrom": {"As": [[8.061, 1.241, 14.098], [2.662, 0.048, 1.83], [11.873, 5.236, 12.513], [0.036, 3.574, 0.522], [8.363, 10.694, 0.189], [0.245, 10.495, 11.095]], "Sb": [[4.108, 6.795, 4.907], [0.263, 2.228, 2.849], [2.404, 2.338, 6.989], [9.305, 12.31, 8.882], [2.868, 12.463, 8.452], [10.807, 9.473, 12.882], [11.967, 6.808, 3.017], [10.957, 8.469, 8.359]], "Si": [[6.163, 4.522, 9.549], [9.716, 13.821, 5.714], [5.914, 12.855, 0.989], [4.821, 7.448, 8.582], [3.124, 14.275, 4.224], [10.915, 3.14, 13.149], [3.084, 8.515, 9.727], [9.977, 3.793, 9.596], [10.539, 0.869, 2.976], [12.817, 11.858, 10.145]], "Te": [[12.176, 10.486, 0.838], [9.357, 8.203, 5.915], [8.779, 9.543, 9.801], [5.384, 13.054, 7.246], [3.732, 0.606, 10.227], [3.86, 4.742, 0.927], [6.854, 13.577, 9.72], [3.57, 11.961, 1.124], [9.935, 1.843, 11.199], [2.325, 10.34, 6.445], [2.688, 8.684, 13.586], [12.023, 3.759, 8.102], [5.96, 1.036, 1.463], [0.616, 4.334, 6.002], [4.047, 10.709, 10.42], [5.929, 5.242, 13.381], [13.382, 7.538, 5.502], [12.194, 11.027, 7.805], [0.105, 13.713, 1.947], [6.21, 5.107, 4.153], [10.551, 0.516, 7.841], [10.674, 6.672, 0.079], [14.061, 5.118, 9.494], [11.663, 13.255, 4.208], [13.85, 14.166, 9.775], [7.384, 11.501, 2.543], [8.451, 1.245, 4.37], [9.139, 3.511, 0.624], [10.845, 12.345, 11.671], [4.374, 2.089, 4.79], [7.074, 8.493, 13.932], [12.96, 1.731, 13.605], [10.01, 5.765, 4.791], [13.482, 10.128, 4.543], [2.361, 2.998, 13.72], [4.541, 12.205, 4.544], [6.68, 6.938, 10.204], [1.748, 4.921, 3.552], [12.966, 8.422, 11.272], [0.031, 11.829, 13.371], [6.853, 12.296, 13.004], [10.446, 9.22, 2.748], [4.152, 5.059, 8.062], [7.12, 7.219, 2.276], [2.37, 6.882, 11.538], [5.536, 3.135, 11.566], [9.888, 5.936, 10.916], [10.045, 14.045, 0.747], [1.48, 13.971, 11.804], [7.952, 3.506, 8.087], [1.52, 9.403, 3.044], [0.639, 7.786, 0.965], [11.884, 2.997, 3.349], [5.662, 8.661, 6.575], [4.534, 8.369, 2.599], [1.169, 8.428, 8.077], [1.169, 14.266, 5.843], [1.348, 2.896, 9.924], [8.423, 11.707, 6.132]]}}, "structure_relaxed_by_dft": {"cubic_cell_side_angstrom": 14.296, "positions_angstrom": {"As": [[8.33, 1.133, 13.964], [2.784, 14.168, 1.79], [11.856, 5.668, 13.009], [0.261, 3.536, 0.578], [8.368, 10.383, 0.311], [0.035, 10.857, 10.472]], "Sb": [[3.75, 6.66, 4.731], [0.517, 2.048, 2.822], [2.764, 1.817, 6.751], [8.959, 12.601, 8.86], [2.812, 12.145, 8.993], [10.792, 9.863, 12.682], [11.823, 7.009, 2.965], [10.445, 8.69, 8.199]], "Si": [[6.452, 4.511, 9.787], [9.845, 13.882, 5.573], [6.024, 12.765, 0.817], [4.889, 7.128, 8.763], [3.147, 13.763, 4.147], [11.007, 3.442, 13.231], [3.088, 7.993, 9.944], [10.266, 4.333, 9.712], [10.766, 0.896, 2.953], [12.488, 12.16, 9.742]], "Te": [[12.46, 10.558, 0.623], [8.928, 8.537, 5.696], [8.346, 9.907, 9.666], [5.111, 12.814, 7.463], [3.537, 14.173, 10.904], [4.033, 4.385, 1.176], [6.617, 14.146, 9.473], [3.637, 12.037, 0.537], [10.155, 2.273, 11.154], [2.609, 9.702, 6.725], [1.958, 8.816, 13.36], [12.276, 4.461, 8.179], [6.102, 0.97, 1.134], [1.201, 4.112, 6.135], [3.896, 10.218, 10.847], [6.053, 5.113, 13.692], [13.233, 7.51, 5.776], [11.755, 11.135, 7.538], [0.207, 13.71, 1.688], [5.954, 5.05, 4.246], [10.702, 0.945, 7.532], [10.241, 6.751, 0.5], [14.135, 4.858, 10.248], [11.742, 13.135, 4.095], [13.08, 0.16, 8.871], [7.314, 11.429, 2.537], [8.675, 1.411, 4.262], [9.128, 3.484, 0.639], [10.866, 12.537, 11.627], [4.496, 1.589, 4.532], [6.562, 8.658, 13.927], [12.973, 1.915, 13.583], [9.711, 6.101, 4.675], [14.084, 9.911, 4.957], [2.534, 2.888, 13.685], [4.188, 11.533, 4.532], [6.716, 6.922, 10.49], [1.498, 5.148, 3.513], [12.764, 8.798, 10.867], [0.37, 11.841, 12.874], [7.227, 12.16, 12.97], [10.923, 9.703, 2.848], [4.466, 4.686, 8.219], [6.839, 6.852, 2.015], [2.684, 6.504, 11.959], [6.035, 2.966, 11.746], [9.976, 6.336, 11.273], [10.194, 14.0, 0.813], [0.845, 0.268, 11.535], [8.325, 4.099, 8.126], [1.67, 9.604, 2.797], [0.643, 7.457, 1.226], [12.204, 2.926, 3.397], [5.349, 8.684, 6.847], [4.469, 8.296, 2.556], [1.151, 7.868, 8.353], [1.148, 14.032, 5.678], [1.547, 2.75, 9.973], [8.145, 12.128, 6.129]]}}, "run_times": ["a learned potential's quench at 0.5 K/ps in LAMMPS, 4 melts to a run, 4 runs (400 atoms): 3,727 to 5,617 s each on 4 vCPUs (AMD EPYC, Intel Xeon).", "a learned potential's quench of 6 small cells in LAMMPS (82 atoms): 229 s on 4 vCPUs (AMD EPYC).", "r²SCAN-D3 relaxation, 6 runs (80 to 83 atoms): 298 to 643 s each on 16 vCPUs (AMD EPYC, Intel Xeon).", "r²SCAN-D3 single point, 6 runs (80 to 83 atoms): 14 to 21 s each on 16 vCPUs (AMD EPYC, Intel Xeon).", "HSE06 single point, 6 runs (80 to 83 atoms): 29 to 51 s each on 16 vCPUs (AMD EPYC, Intel Xeon)."]}